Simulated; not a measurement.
{"formula": "HgZnTe2", "space_group": "Pmc2_1", "property": "Raman spectrum", "method": {"name": "harmonic modes at Γ, from force constants by displacements in r²SCAN+rVV10, and Born charges and Raman tensors by perturbation theory in r²SCAN, with Placzek's formula for a powder's areas at 532 nm and 300 K, off resonance", "program": "The DFT code, with our own scripts for the modes, their symmetries and their areas", "known_error": "In our tests on 40 insulators, half of 110 measured Raman lines were met within 1.4%, and nine in ten within 7%."}, "notes": ["Strongest means of largest area. Widths aren't calculated, and a narrow line may stand taller.", "Only a few kinds of bond are examined in naming a mode's motion, so it may also stretch others.", "Stability away from Γ wasn't calculated.", "The values leave out spin–orbit coupling.", "The remaining notes are on the crystal's structure and ground state.", "The ground state's two gaps alone don't show whether spin–orbit coupling has inverted the bands.", "Without spin–orbit coupling, a narrow gap in r²SCAN+rVV10 of a compound of Sb, Te, Hg or Tl can be too wide as well as too narrow.", "With spin–orbit coupling a gap in r²SCAN+rVV10 is usually too narrow, unless the bands are inverted, so it needn't be nearer the real one than the gap without."], "caution": "Some of these results are doubtful; see the notes after them.", "values": {"lines_allowed_by_symmetry": 21, "strongest_line_cm-1": null, "strongest_line_percent_of_area": null, "strongest_line_efficiency_1e-9_per_cm_per_sr": null, "total_efficiency_1e-9_per_cm_per_sr": null, "lines": [{"frequency_cm-1": 19, "symmetry": "A2", "area_percent_of_strongest": null, "kinetic_energy_and_motion": "Hg 73%, Te 27%"}, {"frequency_cm-1": 22, "symmetry": "A1", "area_percent_of_strongest": null, "kinetic_energy_and_motion": "Hg 62%, Te 31%"}, {"frequency_cm-1": 27, "symmetry": "B1", "area_percent_of_strongest": null, "kinetic_energy_and_motion": "Te 39%, Hg 36%, Zn 25%"}, {"frequency_cm-1": 35, "symmetry": "A2", "area_percent_of_strongest": null, "kinetic_energy_and_motion": "Te 62%, Zn 38%"}, {"frequency_cm-1": 41, "symmetry": "B2", "area_percent_of_strongest": null, "kinetic_energy_and_motion": "Hg 60%, Te 30%"}, {"frequency_cm-1": 46, "symmetry": "A1", "area_percent_of_strongest": null, "kinetic_energy_and_motion": "Te 42%, Zn 32%, Hg 26%"}, {"frequency_cm-1": 87, "symmetry": "B2", "area_percent_of_strongest": null, "kinetic_energy_and_motion": "Hg 52%, Te 36%"}, {"frequency_cm-1": 110, "symmetry": "A1", "area_percent_of_strongest": null, "kinetic_energy_and_motion": "Hg 52%, Te 36%; stretches Hg–Te"}, {"frequency_cm-1": 115, "symmetry": "B2", "area_percent_of_strongest": null, "kinetic_energy_and_motion": "Te 51%, Hg 25%, Zn 24%; stretches Hg–Te"}, {"frequency_cm-1": 121, "symmetry": "A2", "area_percent_of_strongest": null, "kinetic_energy_and_motion": "Te 73%, Hg 27%; stretches Hg–Te"}, {"frequency_cm-1": 124, "symmetry": "B1", "area_percent_of_strongest": null, "kinetic_energy_and_motion": "Te 72%, Hg 25%; stretches Hg–Te"}, {"frequency_cm-1": 128, "symmetry": "A1", "area_percent_of_strongest": null, "kinetic_energy_and_motion": "Te 91%; stretches Hg–Te"}, {"frequency_cm-1": 129, "symmetry": "B2", "area_percent_of_strongest": null, "kinetic_energy_and_motion": "Te 84%; stretches Hg–Te"}, {"frequency_cm-1": 136, "symmetry": "A1", "area_percent_of_strongest": null, "kinetic_energy_and_motion": "Te 80%; stretches Hg–Te"}, {"frequency_cm-1": 145, "symmetry": "B2", "area_percent_of_strongest": null, "kinetic_energy_and_motion": "Te 88%; stretches Hg–Te"}, {"frequency_cm-1": 167, "symmetry": "A1", "area_percent_of_strongest": null, "kinetic_energy_and_motion": "Zn 75%, Te 25%; stretches Zn–Te"}, {"frequency_cm-1": 172, "symmetry": "A2", "area_percent_of_strongest": null, "kinetic_energy_and_motion": "Zn 62%, Te 38%; stretches Zn–Te"}, {"frequency_cm-1": 173, "symmetry": "B1", "area_percent_of_strongest": null, "kinetic_energy_and_motion": "Zn 60%, Te 40%; stretches Zn–Te"}, {"frequency_cm-1": 173, "symmetry": "B2", "area_percent_of_strongest": null, "kinetic_energy_and_motion": "Zn 64%, Te 35%; stretches Zn–Te"}, {"frequency_cm-1": 180, "symmetry": "B2", "area_percent_of_strongest": null, "kinetic_energy_and_motion": "Zn 74%, Te 26%; stretches Zn–Te"}, {"frequency_cm-1": 181, "symmetry": "A1", "area_percent_of_strongest": null, "kinetic_energy_and_motion": "Zn 53%, Te 47%; stretches Zn–Te"}], "optical_modes_by_where_symmetry_allows_them": {"Raman": "4A2", "Raman and infrared": "7A1 + 3B1 + 7B2"}, "mean_electronic_permittivity": 9.82}, "structure": {"cell": {"a": 4.421, "b": 7.71, "c": 7.327}, "sites": [["Hg", "2a", 0, 0.1731, 0], ["Zn", "2b", 0.5, 0.3364, 0.4907], ["Te", "2a", 0, 0.1769, 0.3834], ["Te", "2b", 0.5, 0.3497, 0.8512]], "relaxed_in": "r²SCAN+rVV10", "starting_structure": "a calculated one from the Alexandria database"}, "ground_state": {"method": "r²SCAN+rVV10", "program": "dft", "energy_above_hull_meV_per_atom": 13, "magnetic_order": "none"}, "notes_on_the_results": {"notes": ["In r²SCAN+rVV10 the least direct gap is only 0.55 eV, under our limit of 0.7 eV, below which a response of third order depends strongly on the gap, and may not be converged. So the lines' areas are unsettled, and nothing that rests on them counts as a value.", "Its lines under 50 cm⁻¹ aren't counted among the strongest, in the shares or in the efficiencies. They lie close to the laser's own line, and their areas go nearly as the inverse square of an unsure frequency. As calculated, and in percent of the strongest line above 50 cm⁻¹, those areas are 172 at 19, 103 at 22, 173 at 27, 210 at 35, under 1 at 41 and 249 at 46 cm⁻¹.", "By the unsettled areas, the line of largest area above 50 cm⁻¹, at 128 cm⁻¹ and of symmetry A1, has an efficiency of 1338 × 10⁻⁹ per cm and steradian, and 44% of the area of all the transverse lines above 50 cm⁻¹. Together, they have 3051 × 10⁻⁹ per cm and steradian.", "A spectrum might not resolve the strongest and the line at 129.0 cm⁻¹. As one line, they would have an efficiency of 1802 × 10⁻⁹ per cm and steradian, but only vibrations that symmetry makes equal count as one line here.", "In the vibration at 128 cm⁻¹, with the largest move of an atom taken as 0.1 Å, the first-order changes of length include +0.03 to +0.06 Å for Zn–Te (2.63 to 2.65 Å long, and changing most at 2.63) and −0.12 to +0.03 Å for Hg–Te (2.81 to 2.83 Å long, and changing most at 2.81).", "For the three strongest lines above 50 cm⁻¹ by the unsettled areas, the sites with at least 15% of the kinetic energy are: Te1 (55%) and Te2 (36%) in the A1 line at 128 cm⁻¹; Te1 (75%) in the B2 line at 129 cm⁻¹; Hg (52%) and Te2 (34%) in the B2 line at 87 cm⁻¹. An element's sites are numbered in the structure's order.", "With a least direct gap of only 0.55 eV in r²SCAN+rVV10, the Raman strengths are rough, and in our test a gap of 1.2 eV gave ZnO the wrong strongest line. They grow fast as a gap narrows, so any error in the gap shows in them, and a laser of 2.33 eV that is near the real gap, or above it, gives other strengths, by resonance.", "The lowest frequency is too near zero to tell whether the crystal would distort, since for such a vibration a real one under 20 cm⁻¹ can't be told from an imaginary one.", "Polar modes are given at their transverse frequencies, with only the Raman area that is scattered within about 15 cm⁻¹ of those. Their longitudinal and oblique waves scatter at other frequencies, up to 192 cm⁻¹, and are left out of the lines, the total and the shares.", "The remaining notes are on the crystal's structure and ground state.", "Another structure of this formula, one built by analogy in space group I-42d, lies 10 meV per atom below the crystal."]}, "run_times": {"this_property": ["r²SCAN+rVV10 finite-difference Γ-point phonons with their ground state (8 atoms, 160 k-points): 3.3 min on 16 vCPUs (Intel Xeon).", "r²SCAN DFPT permittivity and Born charges with their ground state (8 atoms, 160 k-points, further k-points of its own for the field's response): 44 s on 16 vCPUs (AMD EPYC).", "r²SCAN DFPT Raman tensors and χ⁽²⁾ with their ground state (8 atoms, 60 k-points, 546-point k-mesh for the density and further k-points of its own for the field's response): 12 min on 16 vCPUs (AMD EPYC).", "Together these used 4.4 vCPU-hours."]}}